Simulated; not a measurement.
{"material": "amorphous SiO₂/largely crystalline HfO₂ with an oxide layer of Bi, at 3.6×10¹⁴ cations/cm²", "family": "thinner and thicker dipole layers between amorphous silica and largely crystalline hafnia", "design": {"dopant": "Bi", "codopant": null, "share": 50, "cations": 4}, "added_cations_1e14_per_cm2": {"Bi": 3.63}, "method": "Learned potentials made this structure. NEP89 quenched the two films, and PET-MAD relaxed them, and then, with every mass set to 25 u, melted the middle of the stack at 5000 K, held it at 3200 K for 4.5 ps, cooled it to 1400 K in 9 ps and then to 100 K, and relaxed it. r²SCAN at 500 eV (PAW, Γ point, dipole correction) then relaxed it for up to 12 steps, towards 0.12 eV/Å. Atoms tagged 0 stayed where the potentials put them, and those tagged 2 moved as one body. The undoped stacks' and crystalline oxides' values were calculated beforehand in the DFT code, with the same PAW files. A threshold shift is the vacuum step of a blank, which is the same stack with a layer of HfO₂, less this stack's. The blank's layer has as many cations as this one. What HSE06 adds to the blank is taken from a blank with eight. No cell was tested for whether bonds still join the silica to the hafnia.", "check_against_measurements": "At this dose the method failed its check. With La, Al and Y, mean shifts from the blank were 0.165 V off, where predicting no shift gives 0.166, though the three came out in the measured order. From the stack with no layer, which wasn't the check's zero, they were 0.05 V off. The measured values were interpolated or scaled from other doses, and the other elements and quantities are unchecked at this one. No measured shift was compared for Bi.", "limits": "There is no silicon channel, gate metal or fixed charge, and the layer was put at the interface by hand. The potentials have no explicit long-range electrostatics. PET-MAD's energies favour large dipoles more than r²SCAN's do, so it probably exaggerates differences between layers. The slab's free faces can set its gap. The melt's height is fixed by an assumed volume for each oxide, which the added thickness mostly repeats.", "note": "This is one small glass. Its step scatters from glass to glass by 0.6 to 1.2 V, depending on the layer, so only the mean of many is a prediction. A state's shares are as the DFT code divides it among the atoms, and another division would give other shares.", "zero_of_the_shifts": "The blank only adds HfO₂ to HfO₂, which should shift nothing, yet its vacuum step lies 0.21 ± 0.05 V from that of the stack with no layer, for an unknown cause. So the zero of these shifts is unsure by about that much, and those from the blank were mostly more negative than the measured ones.", "threshold_shift_of_all_cells_V": {"mean": -0.483, "standard_error": 0.069, "cells": 128, "mean_from_the_stack_with_no_layer": -0.269}, "r2SCAN": {"vacuum_step_hafnia_less_silica_eV": -0.791, "slab_gap_eV": 4.151, "highest_filled_state_shares": {"O": 0.89, "Si": 0.0, "Hf": 0.04, "Bi": 0.06}, "lowest_empty_state_shares": {"O": 0.46, "Si": 0.01, "Hf": 0.1, "Bi": 0.43}, "threshold_shift_V": -0.597, "largest_force_left_eV_per_angstrom": 0.643, "dopants": {"Bi": {"effective_coordination_number": 4.09, "oxygen_bond_angstrom": 2.219, "share_of_its_oxygens_on_Si": 0.06, "share_of_its_oxygens_on_Hf": 1.0}}, "Si_O_Si_bridges": 45, "oxygens_on_one_Si": 6, "O_O_bonds": 0}, "structure_from_the_learned_potentials": {"cell_angstrom": [10.5, 10.5, 28.0], "elements": "O O Si O Si O O O O O Si Si O O O O O O O Si O O Si O O O O O Si O O O O Si O Si O Si O O Si O O O Si O O O Si O Si Si Si Si Si O O O O O O O O O Si Si Si Si O Si O Si O O O Hf O O O O O O O Hf Hf O O O O O Hf Hf O O O O O O Hf Hf O O Hf O Hf O O Hf Hf O Hf Hf O O Hf O Hf O O Hf O O O O O O Hf O Hf O O Hf O O O Hf O Hf Hf O O Hf Hf O O O Bi Bi Bi O Bi O O O", "tags": "1110110010000111110001001100101010111010100110110100000000110000011111112122121211122221112122111121111112211221122212222121222211221112112221121111111111", "positions_angstrom": [[2.406, 3.32, 11.959], [10.238, 4.611, 9.464], [1.274, 0.643, 9.213], [2.556, 7.418, 8.661], [2.008, 1.748, 11.895], [9.572, 3.213, 16.598], [2.048, 0.667, 7.834], [3.734, 3.728, 5.9], [1.275, 9.613, 9.783], [0.396, 8.59, 7.616], [4.088, 7.032, 8.31], [5.14, 9.681, 6.781], [4.251, 5.845, 7.223], [0.477, 3.483, 14.183], [4.097, 9.486, 14.553], [7.365, 3.556, 12.261], [0.214, 7.223, 9.867], [0.916, 5.459, 11.669], [7.866, 5.01, 7.511], [4.957, 4.532, 6.585], [5.914, 10.472, 7.983], [8.273, 10.497, 9.165], [1.022, 4.642, 8.474], [4.654, 8.32, 7.521], [8.893, 2.243, 10.698], [6.438, 9.289, 10.37], [7.579, 8.41, 7.812], [7.849, 2.363, 8.251], [10.491, 1.944, 13.906], [9.134, 9.117, 5.739], [0.503, 1.499, 12.428], [1.551, 3.405, 7.562], [7.05, 4.342, 9.838], [1.189, 8.236, 8.964], [6.886, 8.765, 13.029], [10.248, 5.83, 10.58], [4.538, 7.728, 12.277], [7.139, 3.821, 8.331], [3.642, 5.45, 11.633], [9.204, 5.132, 5.368], [2.295, 4.734, 11.176], [6.347, 9.361, 5.706], [3.873, 10.435, 6.108], [2.266, 4.785, 9.539], [6.49, 9.909, 11.926], [7.524, 7.031, 5.625], [6.236, 5.874, 11.79], [2.113, 1.436, 10.325], [2.306, 0.413, 6.25], [2.856, 0.854, 12.899], [7.704, 5.474, 5.963], [7.001, 9.549, 8.806], [0.225, 5.644, 5.756], [2.143, 3.384, 6.02], [7.676, 8.526, 6.186], [5.615, 3.677, 7.802], [6.231, 4.824, 5.556], [2.024, 1.841, 5.517], [4.871, 6.764, 9.692], [10.374, 1.356, 8.859], [0.423, 7.21, 5.3], [0.58, 5.734, 7.35], [1.295, 9.807, 5.584], [1.266, 4.502, 5.191], [0.193, 8.676, 6.024], [4.821, 6.503, 11.3], [7.4, 4.879, 11.3], [8.821, 1.502, 9.253], [8.791, 5.748, 11.271], [8.152, 2.125, 12.135], [7.548, 0.64, 12.003], [4.139, 0.42, 13.783], [9.234, 6.94, 20.974], [5.197, 0.185, 12.539], [7.484, 9.692, 22.748], [5.737, 8.404, 22.368], [4.004, 0.091, 19.083], [2.239, 4.42, 20.784], [5.865, 5.587, 17.179], [3.988, 2.01, 22.807], [9.165, 0.568, 17.199], [3.904, 2.907, 18.768], [4.068, 6.605, 15.228], [9.24, 3.161, 22.372], [0.486, 0.576, 21.274], [5.742, 4.412, 20.787], [0.49, 2.01, 22.801], [5.443, 3.054, 16.86], [2.212, 0.428, 17.144], [7.51, 0.365, 19.219], [9.235, 8.404, 22.366], [0.455, 1.597, 17.151], [3.982, 9.694, 22.742], [7.486, 7.252, 22.795], [9.029, 8.24, 16.874], [5.779, 0.454, 17.133], [4.022, 5.537, 19.1], [7.53, 5.561, 19.126], [7.486, 5.821, 21.268], [9.636, 4.764, 15.16], [7.56, 8.372, 18.945], [2.226, 2.907, 16.677], [5.9, 9.73, 18.732], [7.544, 3.062, 18.417], [2.115, 9.686, 18.707], [3.983, 7.254, 22.794], [3.986, 4.449, 22.74], [2.269, 4.074, 18.66], [4.014, 1.598, 17.028], [0.482, 9.695, 22.739], [3.984, 5.823, 21.268], [5.131, 7.904, 14.175], [8.995, 5.61, 16.999], [7.49, 2.008, 22.809], [3.987, 0.576, 21.28], [0.488, 4.451, 22.735], [4.094, 6.667, 17.263], [5.74, 9.662, 20.789], [2.237, 6.942, 20.97], [5.74, 3.158, 22.375], [2.239, 1.69, 20.986], [2.671, 8.039, 17.728], [5.736, 6.936, 20.978], [5.447, 8.085, 17.698], [2.234, 9.666, 20.784], [9.238, 4.415, 20.785], [2.239, 3.162, 22.37], [5.739, 1.687, 20.993], [5.722, 4.154, 18.583], [4.285, 1.512, 14.962], [9.237, 1.691, 20.988], [7.488, 0.573, 21.281], [0.479, 5.572, 19.049], [0.46, 0.457, 19.079], [2.485, 5.35, 17.081], [2.235, 8.406, 22.363], [0.345, 1.046, 15.148], [7.366, 7.002, 17.501], [0.485, 5.825, 21.262], [7.491, 4.448, 22.743], [9.23, 9.666, 20.788], [9.242, 4.237, 18.549], [9.165, 9.631, 18.621], [0.487, 7.255, 22.79], [0.376, 8.518, 18.878], [0.49, 3.058, 18.695], [0.593, 7.009, 17.389], [2.459, 4.432, 15.067], [7.39, 1.875, 16.598], [8.585, 6.087, 14.186], [8.574, 8.148, 14.501], [8.881, 2.127, 13.605], [0.783, 5.774, 15.187], [6.788, 7.711, 15.461]]}, "structure_after_r2SCAN": {"cell_angstrom": [10.5, 10.5, 28.0], "elements": "O O Si O Si O O O O O Si Si O O O O O O O Si O O Si O O O O O Si O O O O Si O Si O Si O O Si O O O Si O O O Si O Si Si Si Si Si O O O O O O O O O Si Si Si Si O Si O Si O O O Hf O O O O O O O Hf Hf O O O O O Hf Hf O O O O O O Hf Hf O O Hf O Hf O O Hf Hf O Hf Hf O O Hf O Hf O O Hf O O O O O O Hf O Hf O O Hf O O O Hf O Hf Hf O O Hf Hf O O O Bi Bi Bi O Bi O O O", "tags": "1110110010000111110001001100101010111010100110110100000000110000011111112122121211122221112122111121111112211221122212222121222211221112112221121111111111", "positions_angstrom": [[2.374, 3.384, 11.932], [10.254, 4.607, 9.475], [1.294, 0.648, 9.221], [2.556, 7.418, 8.661], [1.943, 1.826, 11.849], [9.909, 3.772, 16.334], [2.048, 0.667, 7.834], [3.734, 3.728, 5.9], [1.292, 9.616, 9.781], [0.396, 8.59, 7.616], [4.088, 7.032, 8.31], [5.14, 9.681, 6.781], [4.251, 5.845, 7.223], [-0.519, 3.705, 13.498], [4.102, 9.69, 14.654], [7.41, 3.645, 12.3], [0.182, 7.249, 9.834], [0.929, 5.55, 11.629], [7.866, 5.01, 7.511], [4.957, 4.532, 6.585], [5.914, 10.472, 7.983], [8.27, 10.477, 9.203], [1.022, 4.642, 8.474], [4.654, 8.32, 7.521], [8.845, 2.241, 10.661], [6.304, 9.256, 10.261], [7.579, 8.41, 7.812], [7.849, 2.363, 8.251], [10.144, 2.1, 13.548], [9.134, 9.117, 5.739], [0.393, 1.617, 12.194], [1.551, 3.405, 7.562], [7.025, 4.334, 9.842], [1.189, 8.236, 8.964], [6.966, 9.184, 12.81], [10.242, 5.861, 10.559], [4.599, 7.833, 12.175], [7.139, 3.821, 8.331], [3.626, 5.53, 11.671], [9.204, 5.132, 5.368], [2.294, 4.802, 11.16], [6.347, 9.361, 5.706], [3.873, 10.435, 6.108], [2.28, 4.811, 9.524], [6.243, 10.091, 11.679], [7.524, 7.031, 5.625], [6.238, 5.905, 11.789], [2.165, 1.448, 10.302], [2.306, 0.413, 6.25], [2.669, 0.968, 12.979], [7.704, 5.474, 5.963], [7.001, 9.549, 8.806], [0.225, 5.644, 5.756], [2.143, 3.384, 6.02], [7.676, 8.526, 6.186], [5.615, 3.677, 7.802], [6.231, 4.824, 5.556], [2.024, 1.841, 5.517], [4.88, 6.722, 9.673], [10.378, 1.335, 8.874], [0.423, 7.21, 5.3], [0.58, 5.734, 7.35], [1.295, 9.807, 5.584], [1.266, 4.502, 5.191], [0.193, 8.676, 6.024], [4.839, 6.534, 11.285], [7.405, 4.924, 11.282], [8.816, 1.488, 9.235], [8.773, 5.803, 11.209], [7.889, 2.14, 11.949], [6.789, 1.106, 11.455], [4.027, 0.548, 13.732], [9.491, 7.422, 20.636], [4.835, 0.005, 12.381], [7.741, 10.174, 22.41], [5.994, 8.885, 22.03], [4.241, 0.575, 18.669], [2.495, 4.902, 20.446], [6.123, 6.021, 16.901], [4.245, 2.492, 22.468], [9.358, 1.129, 16.926], [4.166, 3.367, 18.542], [4.344, 6.873, 14.995], [9.497, 3.643, 22.034], [0.742, 1.058, 20.936], [5.999, 4.893, 20.449], [0.747, 2.492, 22.463], [5.576, 3.504, 16.513], [2.396, 0.831, 16.78], [7.757, 0.848, 18.893], [9.492, 8.886, 22.028], [0.693, 2.097, 16.828], [4.238, 10.176, 22.404], [7.742, 7.734, 22.456], [9.202, 8.794, 16.515], [6.094, 0.932, 16.795], [4.277, 6.015, 18.8], [7.812, 6.044, 18.809], [7.743, 6.303, 20.93], [9.918, 5.201, 14.771], [7.812, 8.853, 18.63], [2.516, 3.319, 16.457], [6.165, 10.208, 18.402], [7.77, 3.554, 18.046], [2.336, 10.128, 18.365], [4.24, 7.736, 22.456], [4.243, 4.931, 22.402], [2.503, 4.502, 18.354], [4.217, 1.986, 16.783], [0.738, 10.177, 22.4], [4.241, 6.305, 20.93], [5.314, 8.315, 13.964], [9.254, 6.145, 16.686], [7.747, 2.49, 22.471], [4.243, 1.058, 20.942], [0.744, 4.932, 22.397], [4.37, 7.13, 17.062], [5.997, 10.144, 20.451], [2.494, 7.424, 20.632], [5.997, 3.64, 22.036], [2.496, 2.172, 20.648], [2.914, 8.457, 17.457], [5.992, 7.418, 20.64], [5.701, 8.554, 17.407], [2.49, 10.148, 20.446], [9.495, 4.897, 20.446], [2.496, 3.644, 22.032], [5.996, 2.169, 20.655], [5.946, 4.57, 18.268], [4.43, 1.763, 14.717], [9.494, 2.172, 20.65], [7.744, 1.055, 20.943], [0.754, 6.065, 18.656], [0.7, 0.888, 18.74], [2.793, 5.776, 16.778], [2.492, 8.888, 22.025], [0.362, 1.574, 14.858], [7.62, 7.455, 17.196], [0.742, 6.307, 20.924], [7.747, 4.93, 22.404], [9.487, 10.147, 20.45], [9.503, 4.74, 18.215], [9.402, 10.118, 18.278], [0.743, 7.736, 22.452], [0.591, 8.934, 18.449], [0.731, 3.504, 18.444], [0.848, 7.473, 16.961], [3.136, 4.891, 14.846], [7.619, 2.368, 16.252], [9.075, 6.767, 13.923], [8.765, 8.76, 14.279], [8.625, 1.534, 13.28], [1.242, 5.833, 14.69], [6.984, 8.086, 15.167]]}, "run_times": ["melt and quench of 2 cells with the learned potential PET-MAD, 64 runs (154 atoms): 1,754 to 5,091 s each on 4 vCPUs (AMD EPYC, Intel Xeon).", "r²SCAN relaxation, 128 runs (154 atoms): 95 to 1,143 s each on 16 vCPUs (AMD EPYC, Intel Xeon).", "HSE06 single point, 4 runs (154 atoms): 344 to 1,081 s each on 16 vCPUs (AMD EPYC, Intel Xeon)."]}